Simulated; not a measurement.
{"formula": "V2O3(OH)3", "space_group": "P-1", "property": "electric field gradients and quadrupole couplings", "method": {"name": "r²SCAN+U (U = 1 eV on V)", "program": "dft", "known_error": "In our tests on 74 crystals, none a known magnet or with a U, 83 quadrupole couplings lay typically 10% from the measured ones, but small ones can be far off, and in four salts with nearly degenerate d orbitals Fe's Mössbauer splittings were mostly 1.6 to 3 times too large."}, "notes": ["The gradients are for atoms at rest. Vzz is the tensor's principal value of largest size. A coupling is the size of eQVzz/h, for the isotope's tabulated quadrupole moment Q (Stone, IAEA, INDC(NDS)-0833, 2021). A site's number counts its element's sites in the structure's order.", "The gradients are those of the magnetic state, whose order, uneven filling of the orbitals or slight distortion can give a site a gradient or an asymmetry that the structure's symmetry forbids. Where it makes a site's atoms differ, the largest is given. An NQR line leaves out the hyperfine field of that order, which would split it.", "Our tests had no ²H. Where water or a CH₃, NH₃ or NH₄ group turns, a measured coupling is an average, and can be far smaller.", "The remaining notes are on the crystal's structure and ground state.", "r²SCAN+U can choose the wrong magnetic order, or give one to a crystal that really has none.", "A U can give moments to a compound with one d electron that really has none, as it does the metal SrVO₃, and VO₂, whose ions really pair.", "With a U, an order of the d orbitals can distort a crystal far more than it really does."], "caution": "Some of these results are doubtful; see the notes after them.", "structure": {"cell": {"a": 9.034, "b": 9.848, "c": 10.194, "alpha": 77.94, "beta": 89.32, "gamma": 81.71}, "sites": [["V", "2i", 0.0751, 0.4964, 0.1163], ["V", "2i", 0.0895, 0.4855, 0.6136], ["V", "2i", 0.1485, 0.975, 0.2569], ["V", "2i", 0.1646, 0.9695, 0.7661], ["V", "2i", 0.3447, 0.0287, 0.4822], ["V", "2i", 0.3486, 0.0223, 0.9907], ["V", "2i", 0.4117, 0.5118, 0.1329], ["V", "2i", 0.4168, 0.5138, 0.6345], ["O", "2i", 0.0078, 0.8929, 0.7163], ["O", "2i", 0.0113, 0.8879, 0.216], ["O", "2i", 0.0346, 0.6099, 0.7537], ["O", "2i", 0.0367, 0.6114, 0.2509], ["O", "2i", 0.0717, 0.3896, 0.9934], ["O", "2i", 0.077, 0.3862, 0.4979], ["O", "2i", 0.1828, 0.1071, 0.0827], ["O", "2i", 0.1853, 0.1055, 0.576], ["O", "2i", 0.2002, 0.8739, 0.9164], ["O", "2i", 0.2132, 0.8935, 0.4111], ["O", "2i", 0.2262, 0.6073, 0.0408], ["O", "2i", 0.232, 0.6107, 0.5439], ["O", "2i", 0.26, 0.3934, 0.2006], ["O", "2i", 0.2692, 0.3917, 0.71], ["O", "2i", 0.2828, 0.101, 0.8321], ["O", "2i", 0.301, 0.1252, 0.3337], ["O", "2i", 0.3134, 0.8845, 0.6737], ["O", "2i", 0.3152, 0.8913, 0.1655], ["O", "2i", 0.4198, 0.6127, 0.2499], ["O", "2i", 0.4273, 0.6159, 0.7507], ["O", "2i", 0.4614, 0.3894, 0.5011], ["O", "2i", 0.4609, 0.3915, 0.998], ["O", "2i", 0.4868, 0.1148, 0.0308], ["O", "2i", 0.4894, 0.1056, 0.5396], ["H", "2i", 0.0207, 0.7127, 0.7346], ["H", "2i", 0.0261, 0.714, 0.2305], ["H", "2i", 0.1386, 0.2033, 0.5425], ["H", "2i", 0.1395, 0.2058, 0.053], ["H", "2i", 0.2078, 0.7063, 0.9957], ["H", "2i", 0.2149, 0.7063, 0.4913], ["H", "2i", 0.2773, 0.299, 0.2567], ["H", "2i", 0.2853, 0.2945, 0.7584], ["H", "2i", 0.3625, 0.786, 0.7087], ["H", "2i", 0.3627, 0.7934, 0.1997], ["H", "2i", 0.4727, 0.2893, 0.019], ["H", "2i", 0.4776, 0.2872, 0.5249]], "relaxed_in": "r²SCAN+U (U = 1 eV on V)", "starting_structure": "a calculated one from the Alexandria database"}, "values": {"sites": {"V1": {"Vzz_1e21_V_per_m2": 4.49, "asymmetry": 0.43, "Vzz_axis": "at 45° to its shortest bond (to O)", "isotope": "51V", "quadrupole_coupling_size_MHz": 5.64, "highest_NQR_line_MHz": 1.19}, "V2": {"Vzz_1e21_V_per_m2": 5.71, "asymmetry": 0.53, "Vzz_axis": "at 19° to its shortest bond (to O)", "isotope": "51V", "quadrupole_coupling_size_MHz": 7.18, "highest_NQR_line_MHz": 1.49}, "V3": {"Vzz_1e21_V_per_m2": 7.47, "asymmetry": 0.76, "Vzz_axis": "at 87° to its shortest bond (to O)", "isotope": "51V", "quadrupole_coupling_size_MHz": 9.39, "highest_NQR_line_MHz": 1.89}, "V4": {"Vzz_1e21_V_per_m2": -3.95, "asymmetry": 0.34, "Vzz_axis": "at 12° to its shortest bond (to O)", "isotope": "51V", "quadrupole_coupling_size_MHz": 4.97, "highest_NQR_line_MHz": 1.05}, "V5": {"Vzz_1e21_V_per_m2": 5.0, "asymmetry": 0.91, "Vzz_axis": "at 76° to its shortest bond (to O)", "isotope": "51V", "quadrupole_coupling_size_MHz": 6.29, "highest_NQR_line_MHz": 1.23}, "V6": {"Vzz_1e21_V_per_m2": 4.38, "asymmetry": 0.16, "Vzz_axis": "at 70° to its shortest bond (to O)", "isotope": "51V", "quadrupole_coupling_size_MHz": 5.51, "highest_NQR_line_MHz": 1.18}, "V7": {"Vzz_1e21_V_per_m2": 4.78, "asymmetry": 0.56, "Vzz_axis": "at 35° to its shortest bond (to O)", "isotope": "51V", "quadrupole_coupling_size_MHz": 6.0, "highest_NQR_line_MHz": 1.24}, "V8": {"Vzz_1e21_V_per_m2": 5.16, "asymmetry": 0.57, "Vzz_axis": "at 31° to its shortest bond (to O)", "isotope": "51V", "quadrupole_coupling_size_MHz": 6.48, "highest_NQR_line_MHz": 1.34}, "O1": {"Vzz_1e21_V_per_m2": -4.26, "asymmetry": 0.26, "isotope": "17O", "quadrupole_coupling_size_MHz": 2.63, "highest_NQR_line_MHz": 0.78}, "O2": {"Vzz_1e21_V_per_m2": -3.96, "asymmetry": 0.52, "isotope": "17O", "quadrupole_coupling_size_MHz": 2.45, "highest_NQR_line_MHz": 0.702}, "O3": {"Vzz_1e21_V_per_m2": 9.39, "asymmetry": 0.47, "isotope": "17O", "quadrupole_coupling_size_MHz": 5.81, "highest_NQR_line_MHz": 1.68}, "O4": {"Vzz_1e21_V_per_m2": 9.29, "asymmetry": 0.67, "isotope": "17O", "quadrupole_coupling_size_MHz": 5.75, "highest_NQR_line_MHz": 1.61}, "O5": {"Vzz_1e21_V_per_m2": -1.76, "asymmetry": 0.59, "isotope": "17O", "quadrupole_coupling_size_MHz": 1.09, "highest_NQR_line_MHz": 0.308}, "O6": {"Vzz_1e21_V_per_m2": 2.23, "asymmetry": 0.58, "isotope": "17O", "quadrupole_coupling_size_MHz": 1.38, "highest_NQR_line_MHz": 0.391}, "O7": {"Vzz_1e21_V_per_m2": 9.58, "asymmetry": 0.9, "isotope": "17O", "quadrupole_coupling_size_MHz": 5.93, "highest_NQR_line_MHz": 1.59}, "O8": {"Vzz_1e21_V_per_m2": 8.82, "asymmetry": 0.57, "isotope": "17O", "quadrupole_coupling_size_MHz": 5.46, "highest_NQR_line_MHz": 1.55}, "O9": {"Vzz_1e21_V_per_m2": -2.34, "asymmetry": 0.61, "isotope": "17O", "quadrupole_coupling_size_MHz": 1.45, "highest_NQR_line_MHz": 0.409}, "O10": {"Vzz_1e21_V_per_m2": 1.16, "asymmetry": 0.88, "isotope": "17O", "quadrupole_coupling_size_MHz": 0.719, "highest_NQR_line_MHz": 0.194}, "O11": {"Vzz_1e21_V_per_m2": 9.43, "asymmetry": 0.65, "isotope": "17O", "quadrupole_coupling_size_MHz": 5.84, "highest_NQR_line_MHz": 1.64}, "O12": {"Vzz_1e21_V_per_m2": 10.4, "asymmetry": 0.57, "isotope": "17O", "quadrupole_coupling_size_MHz": 6.47, "highest_NQR_line_MHz": 1.84}, "O13": {"Vzz_1e21_V_per_m2": 9.73, "asymmetry": 0.58, "isotope": "17O", "quadrupole_coupling_size_MHz": 6.02, "highest_NQR_line_MHz": 1.71}, "O14": {"Vzz_1e21_V_per_m2": 10.6, "asymmetry": 0.54, "isotope": "17O", "quadrupole_coupling_size_MHz": 6.55, "highest_NQR_line_MHz": 1.87}, "O15": {"Vzz_1e21_V_per_m2": 1.5, "asymmetry": 0.2, "isotope": "17O", "quadrupole_coupling_size_MHz": 0.93, "highest_NQR_line_MHz": 0.277}, "O16": {"Vzz_1e21_V_per_m2": 1.38, "asymmetry": 0.91, "isotope": "17O", "quadrupole_coupling_size_MHz": 0.856, "highest_NQR_line_MHz": 0.23}, "O17": {"Vzz_1e21_V_per_m2": 7.74, "asymmetry": 0.58, "isotope": "17O", "quadrupole_coupling_size_MHz": 4.79, "highest_NQR_line_MHz": 1.36}, "O18": {"Vzz_1e21_V_per_m2": 8.9, "asymmetry": 0.86, "isotope": "17O", "quadrupole_coupling_size_MHz": 5.51, "highest_NQR_line_MHz": 1.49}, "O19": {"Vzz_1e21_V_per_m2": 2.77, "asymmetry": 0.64, "isotope": "17O", "quadrupole_coupling_size_MHz": 1.72, "highest_NQR_line_MHz": 0.482}, "O20": {"Vzz_1e21_V_per_m2": 2.8, "asymmetry": 0.47, "isotope": "17O", "quadrupole_coupling_size_MHz": 1.73, "highest_NQR_line_MHz": 0.499}, "O21": {"Vzz_1e21_V_per_m2": 9.88, "asymmetry": 0.56, "isotope": "17O", "quadrupole_coupling_size_MHz": 6.12, "highest_NQR_line_MHz": 1.74}, "O22": {"Vzz_1e21_V_per_m2": 9.45, "asymmetry": 0.59, "isotope": "17O", "quadrupole_coupling_size_MHz": 5.85, "highest_NQR_line_MHz": 1.66}, "O23": {"Vzz_1e21_V_per_m2": -3.17, "asymmetry": 0.9, "isotope": "17O", "quadrupole_coupling_size_MHz": 1.96, "highest_NQR_line_MHz": 0.528}, "O24": {"Vzz_1e21_V_per_m2": -4.03, "asymmetry": 0.21, "isotope": "17O", "quadrupole_coupling_size_MHz": 2.49, "highest_NQR_line_MHz": 0.742}, "H1": {"Vzz_1e21_V_per_m2": 3.5, "asymmetry": 0.05, "isotope": "2H", "quadrupole_coupling_size_MHz": 0.242, "highest_NQR_line_MHz": 0.184}, "H2": {"Vzz_1e21_V_per_m2": 3.55, "asymmetry": 0.05, "isotope": "2H", "quadrupole_coupling_size_MHz": 0.245, "highest_NQR_line_MHz": 0.187}, "H3": {"Vzz_1e21_V_per_m2": 3.33, "asymmetry": 0.06, "isotope": "2H", "quadrupole_coupling_size_MHz": 0.23, "highest_NQR_line_MHz": 0.176}, "H4": {"Vzz_1e21_V_per_m2": 3.54, "asymmetry": 0.07, "isotope": "2H", "quadrupole_coupling_size_MHz": 0.245, "highest_NQR_line_MHz": 0.188}, "H5": {"Vzz_1e21_V_per_m2": 3.56, "asymmetry": 0.06, "isotope": "2H", "quadrupole_coupling_size_MHz": 0.246, "highest_NQR_line_MHz": 0.188}, "H6": {"Vzz_1e21_V_per_m2": 3.78, "asymmetry": 0.06, "isotope": "2H", "quadrupole_coupling_size_MHz": 0.261, "highest_NQR_line_MHz": 0.2}, "H7": {"Vzz_1e21_V_per_m2": 3.63, "asymmetry": 0.06, "isotope": "2H", "quadrupole_coupling_size_MHz": 0.251, "highest_NQR_line_MHz": 0.192}, "H8": {"Vzz_1e21_V_per_m2": 3.84, "asymmetry": 0.05, "isotope": "2H", "quadrupole_coupling_size_MHz": 0.266, "highest_NQR_line_MHz": 0.203}, "H9": {"Vzz_1e21_V_per_m2": 2.82, "asymmetry": 0.06, "isotope": "2H", "quadrupole_coupling_size_MHz": 0.195, "highest_NQR_line_MHz": 0.149}, "H10": {"Vzz_1e21_V_per_m2": 3.17, "asymmetry": 0.07, "isotope": "2H", "quadrupole_coupling_size_MHz": 0.219, "highest_NQR_line_MHz": 0.168}, "H11": {"Vzz_1e21_V_per_m2": 3.66, "asymmetry": 0.05, "isotope": "2H", "quadrupole_coupling_size_MHz": 0.253, "highest_NQR_line_MHz": 0.193}, "H12": {"Vzz_1e21_V_per_m2": 3.72, "asymmetry": 0.05, "isotope": "2H", "quadrupole_coupling_size_MHz": 0.257, "highest_NQR_line_MHz": 0.196}}}, "ground_state": {"method": "r²SCAN+U", "program": "dft", "energy_above_hull_meV_per_atom": 46, "magnetic_order": "ferrimagnetic", "kind_of_order_is_decided_in_this_method": false}, "notes_on_the_results": {"notes": ["By Löwdin's projections, V2's d orbitals hold 3.16 electrons, and dxy + dx²−y² − (dxz + dyz)/2 − dz² is +0.45, with z along the axis of Vzz; V3's d orbitals hold 3.14 electrons, and dxy + dx²−y² − (dxz + dyz)/2 − dz² is +0.10, with z along the axis of Vzz; V8's d orbitals hold 3.14 electrons, and dxy + dx²−y² − (dxz + dyz)/2 − dz² is +0.43, with z along the axis of Vzz. These counts move charge from anions to cations, so they compare only between sites with like neighbours, and to about 0.03 electron. A positive imbalance makes Vzz more positive, but uneven p orbitals, which aren't counted, often outweigh it.", "Where the asymmetry is near 1, Vzz's sign and axis say little.", "The remaining notes are on the crystal's structure and ground state.", "The crystal's relaxation began in space group C2/c with 22 atoms in the primitive cell, and didn't keep that symmetry.", "Another structure of this formula, one from Alexandria in space group Cc, lies 9 meV per atom below the crystal.", "Against the structure on which the magnetic orders were first compared, the lowest one's relaxation strains the crystal by up to 1.1% and shifts atoms by up to 0.17 Å.", "The electrons with a U may settle in several states, and this is the lowest that a search found in this cell."]}, "run_times": {"this_property": ["r²SCAN+U single point with electric field gradients (88 atoms, 144 k-points, spin-polarised): 9.1 min on 32 vCPUs (Intel Xeon).", "r²SCAN+U single point (88 atoms, 144 k-points, spin-polarised): 9.6 min on 32 vCPUs (Intel Xeon).", "Together these used 10 vCPU-hours."]}}